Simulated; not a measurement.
{"formula": "MnCrTe4", "space_group": "P2/m", "property": "magnetic ground state among collinear orders", "method": {"name": "r²SCAN+rVV10", "program": "dft", "known_error": "On metals of V to Ni other than oxides and halides in our tests, it told rightly whether a magnet has a net moment or is an antiferromagnet in 82 of 96, made strong magnets' net moments 14% too large on average, and gave moments to 13 of 22 that have no magnetic order. Its competing phases and elements may have used one too. Put on one zero, their energies agreed within 0.13 meV per atom in nine of ten, but about one magnetic run in fifty ended in another state."}, "notes": ["The moments are spins alone, and a site's is that within a sphere whose radius is about 0.4 of its atom's shortest bond.", "A label such as Te1 counts that element's sites, in the structure's order.", "The values with spin–orbit coupling rest on a further run, with no atom moved and the spins started along c. All the others leave it out.", "Plain r²SCAN's moments in the antiferromagnetic metals that we tested were about right where the measured ones are large, but 1 to 2 μB too high where those are about 2 μB or less. Plain r²SCAN also gives moments, small or large, to many metals that have no magnetic order."], "caution": "Some of these results are doubtful; see the notes after them.", "values": {"magnetic_order": "antiferromagnetic", "kind_of_order_is_decided_in_this_method": false, "net_moment_μB_per_formula_unit": 0.0, "site_moments_μB": {"Mn": [3.58, -3.58], "Cr": [3.08, -3.08], "Te1": [0.17, -0.17], "Te2": [0.19, -0.19]}, "with_spin_orbit": {"sizes_of_spin_moments_μB": {"Mn": 3.59, "Cr": 3.09, "Te": 0.17}}, "without_it_on_the_same_k_points": {"sizes_of_spin_moments_μB": {"Mn": 3.59, "Cr": 3.08, "Te": 0.18}}, "list_of_orders": [{"order": "parallel spins", "energy_meV_per_magnetic_atom": 0}, {"order": "the ground state's order (spins opposed in none of the Cr–Mn pairs at 3.87 Å, none of the Mn–Mn pairs at 3.88 Å and all at 6.09 Å)", "energy_meV_per_magnetic_atom": 0.7}, {"order": "spins opposed in 1/4 of the Cr–Mn pairs at 3.87 Å, half of the Mn–Mn pairs at 3.88 Å and none at 6.09 Å", "energy_meV_per_magnetic_atom": 46}, {"order": "spins opposed in all of the Cr–Mn pairs at 3.87 Å, none of the Mn–Mn pairs at 3.88 Å and all at 6.09 Å", "energy_meV_per_magnetic_atom": 111}, {"order": "Cr opposed to Mn (spins opposed in all of the Cr–Mn pairs at 3.87 Å, none of the Mn–Mn pairs at 3.88 Å and none at 6.09 Å)", "energy_meV_per_magnetic_atom": 111}]}, "structure": {"cell": {"a": 5.943, "b": 3.922, "c": 6.769, "beta": 90.23}, "sites": [["Mn", "1a", 0, 0, 0], ["Cr", "1f", 0, 0.5, 0.5], ["Te", "2m", 0.2534, 0, 0.335], ["Te", "2n", 0.2461, 0.5, 0.8354]], "relaxed_in": "r²SCAN+rVV10", "starting_structure": "a calculated one from the Alexandria database"}, "ground_state": {"method": "r²SCAN+rVV10", "program": "dft", "energy_above_hull_meV_per_atom": 0}, "notes_on_the_results": {"notes": ["By their coarse meshes of k-points, the list's energies can be several meV off.", "The magnetic order is undecided, since the lowest states are too close to rank with confidence. One of them has a net moment of 5.6 μB per formula unit, and the values are for another. Spins are parallel out to 3.92 Å, and opposed in all of the Cr–Cr pairs at 5.94 Å and in all of the Mn–Mn pairs at 5.94 Å. The spins form alternating (100) layers, 5.9 Å apart.", "This is the lowest state found from 13 collinear starts. The list's distances and energies, per Mn or Cr atom, are from rougher runs with fewer k-points, on the structure relaxed from parallel spins. With the two compared states relaxed and with the full k-points, this state lies 1.5 meV per Mn or Cr atom below parallel spins. The list leaves out further states, from +47 up."]}}